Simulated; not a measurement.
{"formula": "Tl5ScS4", "space_group": "C2/m", "property": "electric field gradients and quadrupole couplings", "method": {"name": "r²SCAN+rVV10", "program": "dft", "known_error": "In our tests on 74 crystals, 83 quadrupole couplings of various elements lay typically 10% from the measured ones, and within 25% four times in five, though small ones can be far off."}, "notes": ["The gradients are for atoms at rest. Vzz is the tensor's principal value of largest size. A coupling is the size of eQVzz/h, for the isotope's tabulated quadrupole moment Q (Stone, IAEA, INDC(NDS)-0833, 2021). A site's number counts its element's sites in the structure's order.", "Spin–orbit coupling is left out, which can move the gradients at and beside Tl. In our tests it moved some heavy elements' by next to nothing, and Bi's in Bi₂Se₃ by over half.", "We haven't compared a gradient at Tl1, Tl2 and Tl3 with measurement, so the known error doesn't cover it.", "The remaining notes are on the crystal's structure and ground state.", "Without spin–orbit coupling, a narrow gap in r²SCAN+rVV10 of a compound of Sb, Te, Hg or Tl can be too wide as well as too narrow."], "structure": {"cell": {"a": 17.681, "b": 3.895, "c": 8.263, "beta": 108.1}, "sites": [["Tl", "2a", 0, 0, 0], ["Tl", "4i", 0.3125, 0, 0.1882], ["Tl", "4i", 0.3435, 0, 0.7064], ["Sc", "2c", 0, 0, 0.5], ["S", "4i", 0.1532, 0, 0.5378], ["S", "4i", 0.4791, 0, 0.2783]], "relaxed_in": "r²SCAN+rVV10", "starting_structure": "a calculated one from the Alexandria database"}, "values": {"sites": {"Tl1": {"Vzz_1e21_V_per_m2": 19.6, "asymmetry": 0.36}, "Tl2": {"Vzz_1e21_V_per_m2": -18.3, "asymmetry": 0.36}, "Tl3": {"Vzz_1e21_V_per_m2": -17.1, "asymmetry": 0.79}, "Sc": {"Vzz_1e21_V_per_m2": -0.64, "asymmetry": 0.56, "Vzz_axis": "along b", "isotope": "45Sc", "quadrupole_coupling_size_MHz": 3.43, "highest_NQR_line_MHz": 0.71}, "S1": {"Vzz_1e21_V_per_m2": -4.16, "asymmetry": 0.41, "isotope": "33S", "quadrupole_coupling_size_MHz": 6.98, "highest_NQR_line_MHz": 3.58}, "S2": {"Vzz_1e21_V_per_m2": 3.14, "asymmetry": 0.05, "isotope": "33S", "quadrupole_coupling_size_MHz": 5.27, "highest_NQR_line_MHz": 2.63}}}, "ground_state": {"method": "r²SCAN+rVV10", "program": "dft", "energy_above_hull_meV_per_atom": 30, "magnetic_order": "none"}, "run_times": {"this_property": ["r²SCAN+rVV10 single point with electric field gradients (10 atoms, 160 k-points): 10 s on 16 vCPUs (Intel Xeon)."]}}